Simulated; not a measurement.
{"step": "AlH2Br* → AlH2* + Br*", "face": "γ-TiAl(110)", "about": "Part of a network of reactions for the thermal atomic layer deposition of TiAl on itself. The slab was cut from the crystal at rev-vdW-DF2's lattice (a = 2.808, c = 4.064 Å), and is 8.4 Å thick, with its lowest 57% of atoms held and Al outermost. Its indices are those of the usual four-atom cell, whose a is √2 times that one. In rev-vdW-DF2 it had the lowest surface energy, by only 1 to 3%, of 8 endings of 5 low-index faces that aren't polar, each in its smallest cell, at chemical potentials midway between those of the film's equilibria with its two neighbouring solids. In rev-vdW-DF2's tests of this slab with Cl, CO and an adatom, a finer k-mesh than the energies' moved an energy of adsorption by up to 0.02 eV (1.3%), a wider cell (where the site was the same) by 0.02 eV (1.4%), and more held layers by 0.09 eV (6.0%), where the percentages are of those energies' mean size. The film is taken to be this form of the crystal, though it may grow in another, or be amorphous. The clean slab has no moment in rev-vdW-DF2, but r²SCAN+rVV10 has a magnetic state that is 5 meV an atom lower, which isn't used.", "method": "Plane-wave PAW DFT in our DFT code. rev-vdW-DF2 made the structures and vibrations, from starts that learned potentials proposed, and r²SCAN+rVV10, optB88-vdW and RPBE are single points on those structures. optB88-vdW is close kin to rev-vdW-DF2, so their agreement shows little, and RPBE has no dispersion, so it binds large fragments too weakly. A star marks what is adsorbed. Each fragment is alone in its cell on a clean face, where a film that grows is crowded and rough. Energies are electronic, with no zero-point energy unless they say so. The slab is Al48Ti36, with its lowest 48 atoms held, in a cell of 1.37 nm² by 25 Å, with a dipole correction. Its k-mesh is 2×2 shifted for structures and 3×3 for energies, which are extrapolated from a Gaussian smearing of 0.2 eV. Each energy had a search for lower electronic states. rev-vdW-DF2's also tested for a magnet, and the other methods have spin only where it found one. Wavenumbers are with the slab held still, so by the reduced mass the stretch of a bond to one of its atoms is too low, by up to about half where that atom is much the lighter. Reactants and products are each at their lowest found, and apart, from runs that aren't among those timed here. Free molecules and solids were relaxed in rev-vdW-DF2 too, in cells and meshes of their own, and each method has one cutoff for them and the slab. Atoms count as bonded within 1.22 times the sum of their covalent radii plus 0.1 Å, and hollows of different stacking aren't told apart.", "search": "The learned potential PET-MAD began 18 scans and 40 guesses with the bonds half made, and refined the lowest, which it also tried at 24 other places. Another learned potential climbed from 32 copies of the lowest tops. A second search began from a low pose of AlH2Br* that DFT had relaxed, and DFT also tried pulling that apart. DFT tried 2 of the lowest paths, and a lower one may exist. Moves between sites and conformers are taken to be faster than the step. One calculator jumped between all these structures, which is the likely cause of any warning on its trajectory's energy.", "known_errors": ["Against 15 barriers of small molecules on Ru, Rh, Ir and NiAl, derived from measurements (three are those of functionals that match molecular beams, one of them RPBE), the mean absolute error was 0.41 eV (46% of the mean size) in rev-vdW-DF2, 0.50 (55%) in r²SCAN+rVV10, 0.35 (39%) in optB88-vdW and 0.16 (18%) in RPBE. On average rev-vdW-DF2 put the 7 from the gas 0.56 eV (77%) too low, the 5 splittings on the surface 0.29 eV (31%) too low and the 3 recombinations 0.28 eV (22%) too high. In rev-vdW-DF2, 29 differences between them of over 0.2 eV (0.87 on average) were 58% off, and 86% had the right sign. So rev-vdW-DF2 missed our pass mark (0.2 eV and 25%, with differences under 50% off and 85% right in sign). RPBE met it. Trends between faces are barely tested. No measured case had a halogen, a precursor or a large ligand, or was on Mo or a silicide.", "In all 26 whole reactions that were checked against tabulated enthalpies (of metal halides, carbonyls and RuO₄), all four methods put the way from the gaseous precursor to the film too far uphill, by a mean 1.6 to 1.9 eV a molecule (47% to 57% of the mean size). Their spread doesn't show this error, and how it's shared among the steps is unknown.", "A random 162 steps were searched again on PET-MAD alone, about three times as hard and from another seed. In rev-vdW-DF2 its top was over 0.1 eV lower (about 14% of a typical barrier) in 24, and that much higher in 11. Only 10 of the lower ones were converged saddles that lead to the products, and those were at most 0.5 eV lower.", "As a test of the program alone, VASP made r²SCAN+rVV10 single points on the same structures for 1099 steps of smaller fragments without spin. Its barriers differed from our DFT code's by a mean 0.004 eV (0.6% of their mean size), and by at most 0.03."], "outcome": "The top is a saddle that was converged on DFT's forces, with a negative curvature along its mode. DFT relaxations from its two sides gave the structures before and after it. Those could stop at 0.05 eV/Å, so either may be a shelf and no true minimum.", "top_above_the_reactants_eV": {"rev-vdW-DF2": 0.49, "r²SCAN+rVV10": 0.55, "optB88-vdW": 0.46, "RPBE": 0.45, "range": "0.10 eV, 21% of their mean size (0.09 eV without RPBE)"}, "top_above_the_free_molecule_eV": {"rev-vdW-DF2": -1.68, "r²SCAN+rVV10": -1.87, "optB88-vdW": -1.64, "RPBE": -1.16, "range": "0.71 eV, 45% of their mean size (0.23 eV without RPBE)", "signs": "agree"}, "reaction_energy_eV": {"rev-vdW-DF2": 0.42, "r²SCAN+rVV10": 0.48, "optB88-vdW": 0.4, "RPBE": 0.38, "range": "0.10 eV, 24% of their mean size (0.08 eV without RPBE)", "signs": "agree"}, "rates": {"about": "By transition-state theory, at kT/h over the highest in free energy of the top and the two sides, with no tunnelling, diffusion or count of equivalent paths. Where two fragments meet, a constant is per site, and is to be multiplied by both coverages. The adsorbate's atoms vibrate harmonically on a rigid slab, with imaginary modes and those under 50 cm⁻¹ raised to that, which understates the entropy of what is loosely bound.", "°C": [200, 300, 400], "forward": {"rev-vdW-DF2_zero_point_change_to_the_top_eV": -0.05, "rev-vdW-DF2_prefactor_over_the_top_at_300_°C_per_s": "3.4e+12", "log10_rate_constant_per_s": {"rev-vdW-DF2": [7.8, 8.7, 9.3], "r²SCAN+rVV10": [7.1, 8.1, 8.8], "optB88-vdW": [8.1, 9.0, 9.5], "RPBE": [8.2, 9.0, 9.6], "range": [1.1, 0.9, 0.8], "range_without_RPBE": [1.0, 0.9, 0.7]}}, "backward": {"rev-vdW-DF2_zero_point_change_to_the_top_eV": 0.0, "rev-vdW-DF2_prefactor_over_the_top_at_300_°C_per_s": "1.6e+12", "log10_rate_constant_per_s": {"rev-vdW-DF2": [11.5, 11.6, 11.7], "r²SCAN+rVV10": [11.4, 11.6, 11.7], "optB88-vdW": [11.6, 11.7, 11.8], "RPBE": [11.4, 11.6, 11.7], "range": [0.2, 0.1, 0.1], "range_without_RPBE": [0.2, 0.1, 0.1]}}, "from_the_gas": {"about": "Of an ideal gas that is trapped at every collision, and then either leaves or takes this step, on 15 sites a nm².", "collisions_per_site_and_s_at_10_Pa": [7700.0, 7000.0, 6500.0], "log10_chance_per_collision": {"rev-vdW-DF2": [0.0, 0.0, 0.0], "r²SCAN+rVV10": [0.0, 0.0, 0.0], "optB88-vdW": [0.0, 0.0, 0.0], "RPBE": [0.0, 0.0, 0.0], "range": [0.0, 0.0, 0.0], "range_without_RPBE": [0.0, 0.0, 0.0]}}}, "in_rev-vdW-DF2": {"apart": {"AlH2Br*": "Al to 4 Al and 1 Ti; H to 1 Al; H to 1 Al and 2 Ti", "AlH2*": "Al to 4 Al and 1 Ti; H to 1 Al", "Br*": "Br to 2 Al"}, "along_the_path": {"before": {"eV_against_the_top_on_the_structures_mesh": -0.17, "parting_Al1–Br2_Å": 2.54, "bonded": "Al to 3 Al and 1 Ti; Br to 1 Al; H to 1 Al"}, "top": {"eV_against_the_top_on_the_structures_mesh": 0.0, "parting_Al1–Br2_Å": 3.36, "bonded": "Al to 4 Al and 1 Ti; Br to 1 Al; H to 1 Al"}, "after": {"eV_against_the_top_on_the_structures_mesh": -0.07, "parting_Al1–Br2_Å": 3.89, "bonded": "Al to 3 Al and 1 Ti; Br to 2 Al; H to 1 Al"}}, "at_the_top": {"bonds_to_the_slab_Å": {"Al1–Al(s)": [2.6, 2.85, 2.9, 3.16], "Al1–Ti(s)": [2.66], "Br2–Al(s)": [2.45], "H4–Al(s)": [1.73]}, "own_bonds_Å": {"Al1–H3": 1.59, "Al1–H4": 1.82}, "bader_charge_e": -1.34, "bader_charges_e": {"Al1": 0.97, "Br2": -0.76, "H3": -0.68, "H4": -0.87}, "work_function_eV": {"clean": 4.29, "with_it": 4.75}, "d_band_centre_of_the_bonded_atoms_when_clean_eV": 1.13, "largest_move_of_a_slab_atom_Å": 0.24, "wavenumbers_cm-1": "43i 36 113 148 200 257 375 452 516 1044 1349 1842", "structure_Å": "Al1 0.00 0.00 1.35; Br2 -1.84 -2.61 2.38; H3 0.68 -0.06 2.78; H4 -1.51 0.90 1.79; Ti(s) 0.15 -0.36 -1.28; Al(s) -1.94 -1.75 0.09; Al(s) 2.23 -1.76 -0.02; Al(s) -2.04 1.08 0.15; Al(s) 2.29 1.04 -0.01"}}, "notes": ["No barrier was sought between the gas and its adsorbed state."], "doubts": ["Some of these results are doubtful; see the notes after them."], "notes_on_the_results": {"doubts": ["AlH2Br* is 0.13 eV higher in rev-vdW-DF2 in the lowest pose found with no bond past the usual limit."]}, "run_times": ["a search for a fragment's poses with the learned potential PET-MAD (88 atoms): 221 s on 16 vCPUs (Intel Xeon).", "a search for a step's saddles with the learned potential PET-MAD, 2 runs (88 atoms): 790 to 981 s each on 16 vCPUs (Intel Xeon).", "rev-vdW-DF2 search for a saddle and its ends in our DFT code, with the learned potential PET-MAD choosing the steps, 3 runs (88 atoms): 361 to 609 s each on 16 vCPUs (AMD EPYC).", "rev-vdW-DF2 relaxation of a slab in our DFT code (84 atoms): 24 s on 16 vCPUs (AMD EPYC).", "rev-vdW-DF2 single point on a slab in our DFT code, with a search for lower electronic states, 3 runs (84 to 88 atoms): 22 to 328 s each on 16 vCPUs (AMD EPYC).", "r²SCAN+rVV10 single point on a slab in our DFT code, with a search for lower electronic states, 2 runs (84 to 88 atoms): 85 to 120 s each on 16 vCPUs (AMD EPYC).", "optB88-vdW single point on a slab in our DFT code, with a search for lower electronic states, 2 runs (84 to 88 atoms): 35 to 136 s each on 16 vCPUs (AMD EPYC, Intel Xeon).", "RPBE single point on a slab in our DFT code, with a search for lower electronic states, 2 runs (84 to 88 atoms): 26 to 35 s each on 16 vCPUs (AMD EPYC).", "searches for saddles and their ends with a learned potential, and not DFT (88 atoms): 20 s on one shared H100.", "rev-vdW-DF2 force constants of an adsorbate by finite differences in our DFT code (88 atoms): 267 s on 16 vCPUs (AMD EPYC)."]}